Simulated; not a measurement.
{"formula": "TiV2Cu", "space_group": "P4mm", "property": "plasma frequency and Fermi velocity", "method": {"name": "r²SCAN", "program": "The DFT code and BoltzTraP2 26.3.1", "known_error": "In our tests on 28 metals, its plasma frequencies missed the measured ones by 13% in the median and were mostly too high, most of all in the magnets Fe and FeSn, at 1.7 and 2.6 times the measured."}, "notes": ["BoltzTraP2 interpolated the bands from 444 irreducible k-points. The sums over the Fermi surface are at 300 K, without spin–orbit coupling. The plasma frequency is Drude's, unscreened. All electrons are taken to have one mean free path λ, which isn't calculated. Correlations that make electrons heavier are left out.", "These are the figures of the magnetic order that is given, and can change much with that order.", "The remaining notes are on the crystal's structure and ground state.", "r²SCAN can give a metal moments that are too large, or that the real one lacks, and can choose the wrong order.", "r²SCAN's large moments on V made several metals' volumes over 5% too large in our tests."], "values": {"plasma_frequency_eV": 2.76, "rms_fermi_velocity_1e5_m_per_s": 2.02, "resistivity_times_mean_free_path_1e-16_ohm_m2": 14.5, "lowest_plasma_frequency_eV": 2.37, "highest_plasma_frequency_eV": 2.94, "resistivity_times_mean_free_path_along_best_axis_1e-16_ohm_m2": 12.7, "resistivity_times_mean_free_path_along_worst_axis_1e-16_ohm_m2": 20.1}, "structure": {"cell": {"a": 3.092, "c": 5.901}, "sites": [["Ti", "1a", 0, 0, 0], ["V", "1a", 0, 0, 0.4931], ["V", "1b", 0.5, 0.5, 0.2651], ["Cu", "1b", 0.5, 0.5, 0.7475]], "relaxed_in": "r²SCAN", "starting_structure": "a calculated one from the Alexandria database"}, "ground_state": {"method": "r²SCAN", "program": "dft", "energy_above_hull_meV_per_atom": 66, "magnetic_order": "antiferromagnetic"}, "notes_on_the_results": {"notes": ["The plasma frequency is 2.94 eV in the ab plane and 2.37 along c, with a root mean square of 2.76. On their own k-mesh, these sums have 1.01 states per eV and atom at the Fermi level.", "The resistivity times λ is 12.7 × 10⁻¹⁶ Ω m² in the ab plane and 20.1 along c, with a harmonic mean of 14.5."]}, "run_times": {"this_property": ["r²SCAN single point with band energies, 5 runs (8 atoms, 864 k-points, spin-polarised): from 18 s (bands at 87 k-points) to 29 s (bands at 444 k-points) on 16 vCPUs (AMD EPYC), summing to 2.1 min.", "BoltzTraP2, band interpolation and Boltzmann transport, 3 runs (8 atoms, 12 bands): from 6 s (87 irreducible k-points) to 7 s (444 irreducible k-points) on 4 vCPUs (AMD EPYC), summing to 19 s.", "Together these used 35 vCPU-minutes."]}}